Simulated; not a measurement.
{"formula": "Sr2Cu3O5", "space_group": "Cmmm", "property": "barrier to an ion's migration", "of": {"ion": "Sr", "charge": 2, "mechanism": "interstitial", "path": "the easiest"}, "method": {"name": "r²SCAN in a supercell, on paths from nudged elastic bands in the learned potential PET-OMat", "program": "The DFT code, with UPET 0.3.1 and ASE 3.30 for the paths", "known_error": "For insulators' own interstitials we have compared only four barriers with measurements, and plain r²SCAN was 0.2 to 0.4 eV too low for F in three fluorites, and 0.06 for Ag in AgBr; the highest of those barriers is about 1.0 eV; none of those tests was on a magnet."}, "notes": ["The barrier is the least energy, above the lowest form of one isolated interstitial, at which the hops that were found join into an endless path. The energy to make the interstitial, its binding to other defects, and zero-point motion are left out.", "The supercell has 80 atoms and repeats every 10.5 Å, with the crystal's lattice held. The interstitial is made by adding Sr²⁺, against a uniform background charge, so no polaron goes with it.", "The potential's own figures, the hops' lengths and the size corrections come from structures that the learned potential PET-OMat relaxed and DFT didn't. The potential was trained on PBE, and has no notion of charge.", "Each energy has its own size correction, for the strain between the defect and its periodic copies, which the potential finds in a cell of 320 atoms.", "The search follows a limited number of forms and hops, and can miss a lower path.", "Fixed settings of the search for hops, unless a run says otherwise: BFGS relaxes the defect's forms to 0.015 eV/Å or for 150 steps, whichever comes first. Each hop is first relaxed halfway along, in up to 5 of the roomiest ways past the atoms in between. Only hops that may bear on a barrier, and a few more, get a band, by one of those ways. Another way gets one only if its middle lies below that band's top, so a lower way can be missed. A band starts with 5 to 9 images between its ends, and has springs of 1 eV/Å² and the improved tangent. FIRE moves it to 0.3 eV/Å or for 25 steps, and then, with its top image climbing and looser limits for the others, to 0.04 eV/Å or for 80 steps. A band that passes a resting place is split there. A top image that hasn't settled is then moved on its own, by BFGS. A hop is given up if its ends relax to other places, if over 0.12 eV/Å is left on its top image, or if an atom jumps over 2.2 Å between images. In a larger cell BFGS relaxes each form and saddle to 0.01 eV/Å or for 110 steps, with a saddle kept from moving along its unstable mode, or along its band if none is found. It counts as lost there if its fastest atom's distance to one of its 4 nearest neighbours changes by over 0.3 Å. Any band still running 120 minutes into the search is stopped, and so is any relaxation at 180 minutes.", "Fixed settings of the denser bands in PET-OMat: up to 12 hops that still have no saddle, and may decide the easiest path or the barrier that was asked for, get such bands from two starts, and keep the lower. Those have 7 to 35 images between their ends, whatever number the run has set, and springs of 5 eV/Å². FIRE moves them whole for up to 250 steps, and only then do their top images climb, by BFGS. They are given up 220 minutes into the search, and in this potential the search's other two limits on time are 180 minutes longer than usual.", "Fixed settings of DFT's correction of a hop: it takes up to 10 quasi-Newton steps, which start from the potential's force constants and move no atom over 0.2 Å. They end once the next is predicted to change the energy by under 0.02 eV, or 0.06 after the last that is allowed, and that change is added. A saddle whose first forces reach 0.15 eV/Å (rms) is also tested by a step off it, if any step is left.", "The remaining notes are on the crystal's structure and ground state.", "r²SCAN can choose the wrong magnetic order, or give one to a crystal that really has none."], "caution": "Some of these results are doubtful; see the notes after them.", "structure": {"cell": {"a": 3.916, "b": 19.346, "c": 3.473}, "sites": [["Sr", "4i", 0, 0.1017, 0], ["Cu", "2c", 0.5, 0, 0.5], ["Cu", "4j", 0, 0.3009, 0.5], ["O", "2d", 0, 0, 0.5], ["O", "4j", 0, 0.203, 0.5], ["O", "4j", 0, 0.3998, 0.5]], "relaxed_in": "r²SCAN", "starting_structure": "a calculated one from the Materials Project"}, "values": {"barrier_eV": 1.55, "path_crosses_the_crystal": "along a", "hops_calculated_in_DFT": [{"between": "two like interstitial sites", "length_Å": 2.46, "direction": "in the ab plane", "saddle_above_the_lowest_form_eV": 1.55}, {"between": "two like interstitial sites", "length_Å": 2.64, "saddle_above_the_lowest_form_eV": 1.55}], "neighbours_of_the_moving_ion": {"at_the_limiting_saddle": "4 O at 2.41 Å and 4 Cu at 2.67 Å", "nearest_other_atom_there": "Sr at 3.25 Å", "nearest_O_there_had_they_not_moved": "2.19 Å"}, "size_correction_in_the_barrier_eV": 0.01, "by_the_learned_potential_alone": {"barrier_eV": 1.37, "energies_along_the_limiting_hop_without_size_correction_eV": [0.54, 0.76, 1.16, 1.37, 1.19, 0.78, 0.55], "limiting_hop_bows_by_Å": 0.0}}, "ground_state": {"method": "r²SCAN", "program": "dft", "energy_above_hull_meV_per_atom": 7, "magnetic_order": "antiferromagnetic"}, "notes_on_the_results": {"notes": ["As the potential relaxes it, without DFT, the interstitial is at (0.50, 0.21, 0.14), with 5 O at 2.32 to 2.67 Å and 4 Cu at 2.72 to 3.07 Å (1 atom of Cu has moved 2.0 Å).", "The supercell's net moment is 0.0 μB with the interstitial at rest, and 0.0 at the saddle. Each was started from one pattern of spins, and other states of the spins or orbitals, which weren't searched, could shift the barrier.", "On the potential's interstitial and saddle, r²SCAN found forces of 0.22 eV/Å (rms). Relaxing them in r²SCAN moved atoms by up to 0.24 Å. That took 4 steps for the interstitial and 1 step for the saddle.", "Of 5 candidate hops, the potential has a finished band for 4. The search dropped 1 of the 5 beforehand, for lying over about 5 eV halfway or for sliding to another resting place. With no correction for the cell's size, it has the limiting hop's top at 1.37 eV. The lowest hops that this calculation left to the potential are one of 0.95 Å along c, with its top at 0.55 eV; one of 2.52 Å along c, at 4.15 eV by a path that bows 4.0 Å.", "By the potential alone, on structures that it relaxed and with its size corrections, joining hops into one network in the ac plane takes 2.9 eV more than its own easiest path. As the potential relaxes it, the path of that network's highest hop bows 4.0 Å, so there may be other ways between its ends, which weren't followed. The search sought no hop to a further resting place, which the potential alone puts 2.62 eV above the lowest form in the cell of 80 atoms. That is below the potential's own top for that network's highest hop, so a path by way of it might be lower.", "No barrier is given for all three directions, since the search in the learned potential failed to reach the saddle of a hop that may decide the barrier.", "To the potential this lattice is squeezed, with a mean pressure of 3.8 GPa, which can shift its own values. PET-OMat takes no spins as input, and learned mostly from parallel ones.", "In the supercell the potential has 1.37 eV for the saddle that limits its own easiest path, and on the same structures, with no atom moved, a second potential, MACE-MPA-0, has 1.35 eV.", "The remaining notes are on the crystal's structure and ground state.", "Learned potentials relaxed some other structures of this formula and put them higher, and DFT didn't calculate them, so one may still be lower.", "Without a U, the gap in r²SCAN of a compound with moments on an open d shell can be several times too narrow."]}, "run_times": {"this_property": ["The learned potential PET-OMat, relaxations and nudged elastic bands for an interstitial's hops, then single points of the smaller cell in MACE-MPA-0 (81 atoms, at least 4 paths, minima and saddles relaxed again with 321 atoms): 13 min on 16 vCPUs (Intel Xeon).", "The learned potential PET-OMat, finite-difference Hessian to precondition DFT's steps, 3 runs (81 atoms): 46 to 81 s each on 4 vCPUs, summing to 2.9 min.", "r²SCAN single point, 11 runs (81 atoms, 8 k-points, spin-polarised, charged cell): 58 to 89 s each on 16 vCPUs, summing to 13 min.", "Together these used 7.2 vCPU-hours."]}}